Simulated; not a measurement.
{"formula": "Rb3MgCd2Br9", "space_group": "P-3m1", "property": "orbital make-up of the electronic states", "method": {"name": "r²SCAN+rVV10, with Löwdin's projections of the states", "program": "our DFT code", "known_error": "In our tests on 61 crystals, our DFT code and VASP agreed within 0.05 eV on a centre and 1 point on a share nine times in ten, but another choice of orbitals often changes a share by 10 to 60% of itself, and typically moves a centre by 0.1 eV, or by 0.3 for an early metal's d and 0.7 for a metal's p."}, "notes": ["Our DFT code projects the states on free atoms' orbitals, made orthogonal by Löwdin's method, and our own script averages over energy, so counts and shares are approximate.", "A shell's centre is the mean energy of the middle 80% of its filled states, over all its element's atoms, and its marks are the means around their 10% and 90% points. Its count includes its share of the bonds, so a formally empty shell has one too.", "In our tests against measurement (in arXiv:1505.05245 and arXiv:2007.11150), r²SCAN put the d states of Zn and Cd 1.6 to 3.2 eV too high.", "Energies are from the valence-band top, and states are counted down to −17 eV. A shell may have gaps between its marks, so its centre is a mean and needn't be a level. Weight in a distant band can pull a mark far out, and the centre too.", "The shares of the highest filled and the lowest empty state are means over any states that are degenerate with them. Those within 0.3 eV can differ, since a flatter band nearby can outweigh that state.", "These states are calculated without spin–orbit coupling, which would split Br 4p and Rb 4p.", "The remaining notes are on the crystal's structure and ground state.", "The gap of a halide in r²SCAN+rVV10 is typically 25 to 35% too narrow, by our tests."], "caution": "Some of these results are doubtful; see the notes after them.", "structure": {"cell": {"a": 7.644, "c": 9.365}, "sites": [["Rb", "1a", 0, 0, 0], ["Rb", "2d", "1/3", "2/3", 0.3314], ["Mg", "1b", 0, 0, 0.5], ["Cd", "2d", "1/3", "2/3", 0.8281], ["Br", "3e", 0.5, 0, 0], ["Br", "6i", 0.1635, 0.8365, 0.6627]], "relaxed_in": "r²SCAN+rVV10", "starting_structure": "a calculated one from the Alexandria database"}, "values": {"filled_shells": {"Rb 4p": {"electrons_per_atom": 6.0, "centre_eV": -9.38, "lower_mark_eV": -9.4, "upper_mark_eV": -9.4}, "Cd 4d": {"electrons_per_atom": 10.0, "centre_eV": -7.34, "lower_mark_eV": -7.6, "upper_mark_eV": -7.2}, "Br 4p": {"electrons_per_atom": 5.7, "centre_eV": -1.3, "lower_mark_eV": -3.2, "upper_mark_eV": -0.3}}, "shares_within_0.3_eV_of_the_valence_band_top_percent": {"Br 4p": 98, "Cd 4d": 1, "the rest": 1}, "shares_within_0.3_eV_of_the_conduction_band_bottom_percent": {"Br 4p": 7, "the rest": 93}, "shares_of_the_highest_filled_state_percent": {"Br 4p": 100}, "shares_of_the_lowest_empty_state_percent": {"Br 4p": 3, "the rest": 97}}, "ground_state": {"method": "r²SCAN+rVV10", "program": "our DFT code", "energy_above_hull_meV_per_atom": 43, "magnetic_order": "none"}, "notes_on_the_results": {"notes": ["The highest energy at which Rb 4p holds most of the states is −9.35 eV, and the next band begins 1.70 eV above that.", "The rest of the states lies in shells that aren't named, such as most elements' outer s, or in no orbital, as between the atoms. At the conduction-band bottom it is so large that the named shells are a poor description. Most metals' empty p shells aren't projected on, so their neighbours' counts and shares take in part of that weight."]}, "run_times": {"this_property": ["Our DFT code, r²SCAN+rVV10 single point with density of states (15 atoms, 48 k-points, 486-point k-mesh for the density of states): 45 s on 16 vCPUs (Intel Xeon)."]}}